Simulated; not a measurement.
{"formula": "GeVTe6", "space_group": "C2/m", "property": "magnetocrystalline anisotropy and orbital moments", "method": {"name": "r²SCAN with spin–orbit coupling, in the projected form, by second variation", "program": "dft", "known_error": "Our tests hardly cover such a crystal, and so don't give its error. r²SCAN has no unique form for spins that can tilt. On 60 random magnets with small cells, in the DFT code but with older PAW data and coarser k-meshes, the spin–orbit part in its multicollinear form, which we trust less, differed from the projected form's by a median of 21%, and had the other sign for 6. In the projected form, second variation came within 10% of self-consistent runs for 56 of the 58 of those that had both."}, "notes": ["The anisotropy is for 0 K, and includes the dipolar energy. We haven't tested the orbital moments against measurements.", "An element's sites are numbered as they come in the structure.", "The remaining notes are on the crystal's structure and ground state.", "r²SCAN+rVV10 can choose the wrong magnetic order, or give one to a crystal that really has none."], "caution": "Some of these results are doubtful; see the notes after them.", "values": {"anisotropy_constant_MJ_per_m3": 0.14, "anisotropy_energy_meV_per_magnetic_atom": 0.2, "easy_axis": "[1 0 0.09]", "hard_axis": "[0.19 0 1]", "direction_is_clear_of_the_known_error": null, "orbital_moments_μB": {"spins along [1 0 0.09]": {"V": -0.003, "Te2": 0.007, "Te3": 0.005, "Te6": 0.003}, "spins along b": {"V": -0.004, "Te2": 0.009, "Te3": 0.009, "Te6": 0.006}}}, "structure": {"cell": {"a": 14.208, "b": 3.934, "c": 17.427, "beta": 105.24}, "sites": [["Ge", "4i", 0.221, 0, 0.4054], ["V", "4i", 0.2339, 0, 0.2602], ["Te", "4i", 0.0917, 0, 0.1165], ["Te", "4i", 0.1285, 0, 0.6526], ["Te", "4i", 0.1809, 0, 0.8159], ["Te", "4i", 0.3449, 0, 0.9828], ["Te", "4i", 0.3755, 0, 0.5379], ["Te", "4i", 0.4103, 0, 0.7457]], "relaxed_in": "r²SCAN+rVV10", "starting_structure": "a calculated one from the Open Quantum Materials Database"}, "ground_state": {"method": "r²SCAN+rVV10", "program": "dft", "energy_above_hull_meV_per_atom": 30, "magnetic_order": "antiferromagnetic"}, "notes_on_the_results": {"notes": ["In the calculated order, spins are parallel out to 7.87 Å, and opposed in all of the V–V pairs at 8.48 Å and in none at 9.23 Å. The real crystal's pattern can be another.", "These values may be far off, even in sign, since it is an insulator whose V has 1 of one spin's d orbitals, and none of the other's, over 80% full.", "Spin–orbit coupling is added to the collinear state by second variation. In r²SCAN the spin moments within atomic spheres are V ±1.42, Te1 ±0.06, Te2 ±0.07, Te3 ±0.09, Te6 ±0.05 μB. Without spin–orbit coupling, and on a rough k-mesh, the gap is about 0.6 eV.", "The easiest direction comes out as [1 0 0.09]. Spins along b cost 0.200 meV per magnetic atom more, and along [0.19 0 1], the hardest, 2.484. The barrier between the first two is K = 0.137 MJ/m³, to within about 0.032 from the k-points and their smearing. In our tests on insulators semilocal functionals have missed by as much as this K, so which direction is easiest is in some doubt.", "In meV per magnetic atom, the energy along b less that along [1 0 0.09] is made of +0.206 from spin–orbit coupling in second variation and −0.005 from the dipolar fields between the atoms (without a sample's shape). Half the change in each element's spin–orbit energy is Ge +0.006, V +0.033, Te +0.178. That splits what two elements cause together equally between them, and would add up to the first part if second order were exact.", "Orbital moments are means over a site's atoms, projected on orthogonalised (Löwdin) atomic orbitals, in second variation, and positive where parallel to the atom's spin.", "The dipolar part is summed over the spin density of the run without spin–orbit coupling. It leaves out each atom's field on itself, taking an atom to be all the points that lie nearest to it.", "In its projected form, r²SCAN sees the spin density only along the direction that is being tested, so a tilt of the spins away from that direction has no exchange field.", "The finest k-mesh has 320 points, with a smearing of 0.05 eV. The directions are compared by their free energies at that smearing. The PAW data and the cutoff, of 429 eV, are the defaults of the DFT code.", "The remaining notes are on the crystal's structure and ground state.", "In rougher runs, whose k-points may differ, another magnetic order lies only 2.2 meV per V above the one that is given, and has a gap in r²SCAN+rVV10 that is about 0.3 eV narrower.", "Calculated moments can open a gap as narrow as this crystal's in one that is really a metal, as r²SCAN's do in TaSe₂, though a real gap may also be wider."]}, "run_times": {"this_property": ["r²SCAN single point (16 atoms, 40 k-points, spin-polarised): 20 s on 8 vCPUs (Intel Xeon).", "NumPy and SciPy, dipolar sum over the spin density: 6 s on 8 vCPUs (Intel Xeon).", "r²SCAN single point with force-theorem magnetic anisotropy, continued from the converged state, 2 runs (16 atoms, 40 k-points, spin-polarised): 53 s and 2.9 min (320-point k-mesh for the non-self-consistent bands) on 8 vCPUs (Intel Xeon).", "Together these used 33 vCPU-minutes."]}}